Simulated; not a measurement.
{"formula": "TlGa3Cl8", "space_group": "C2/m", "property": "band gap", "method": {"name": "HSE06, without phonons or spin–orbit coupling, but for the values that name the coupling", "program": "dft"}, "notes": ["HSE06's band edges were sought on its k-mesh, at points where the ground state's bands lie at or near their edges, and where its own levels pointed to a narrower gap. So a place that symmetry doesn't fix is usually taken from those bands, and is only rough.", "The change that spin–orbit coupling makes to the gap is from HSE06 made self-consistent with it.", "In our tests on five halides of Tl or Pb, HSE06's gap with the coupling was 0.4 to 1.0 eV narrower than the measured one.", "Coordinates of k are in the reciprocal axes of the conventional cell."], "caution": "The crystal's structure or ground state is in some doubt; see the notes after the results.", "structure": {"cell": {"a": 9.829, "b": 7.1, "c": 10.033, "beta": 92.61}, "sites": [["Tl", "2a", 0, 0, 0], ["Ga", "2c", 0, 0, 0.5], ["Ga", "4i", 0.4312, 0, 0.7421], ["Cl", "4i", 0.3097, 0, 0.5554], ["Cl", "4i", 0.3251, 0, 0.9283], ["Cl", "8j", 0.0625, 0.2502, 0.7426]], "relaxed_in": "r²SCAN+rVV10", "starting_structure": "a calculated one from the Alexandria database"}, "values": {"band_gap_eV": 4.81, "gap_type": "indirect", "valence_top_at": "near k = (0, 0.26, 0)", "conduction_bottom_at": "near k = (0.27, 0, −0.01)", "least_direct_gap_eV": 4.85, "least_direct_gap_at": "near k = (0.23, 0, 0.02)", "band_gap_with_spin_orbit_eV": 4.67, "least_direct_gap_with_spin_orbit_eV": 4.72}, "ground_state": {"method": "r²SCAN+rVV10", "program": "dft", "energy_above_hull_meV_per_atom": 44, "band_gap_eV": 4.07, "band_gap_with_spin_orbit_eV": 3.95, "magnetic_order": "none"}, "notes_on_the_results": {"notes": ["At their nearest, the two edges' k-points lie 0.29 Å⁻¹ apart.", "The remaining notes are on the crystal's structure and ground state.", "The crystal's relaxation moved far from the starting structure."], "on_the_method": {"known_error": "In our tests on ten ionic halides to which it gave 4 to 6 eV, HSE06 was 1.1 to 2.6 eV narrower than the measured band gap."}}, "run_times": {"this_property": ["HSE06 single point with band energies, 2 runs (12 atoms): 12 s (16 k-points, bands at 4 k-points) and 13 s (18 k-points, bands at 7 k-points) on 16 vCPUs (AMD EPYC).", "HSE06+SOC single point with band energies (12 atoms, 16 k-points, bands at 4 k-points): 2.6 min on 16 vCPUs (Intel Xeon).", "Together these used 49 vCPU-minutes."]}}